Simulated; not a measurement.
{"title": "Diffusion of Sc through RhSi, by Rh vacancies", "series": ["Guests in RhSi, on the Rh site", "Sc in silicides, on a metal's site"], "method": "Plane-wave PAW DFT in our DFT code, in a neutral periodic cell of the ideal crystal, of fixed size, at 0 K, with no zero-point energy or spin–orbit coupling. The learned potential PET-OMat-S 1.0 proposed starting structures, and gives none of the values. r²SCAN relaxed them with quicker settings: a 2×2×2 k-mesh, a smearing of 0.2 eV, coarser grids, larger cores for a host's late metals, and plane waves that fade out around 390 eV. r²SCAN's energies are single points at those structures, on a 6×6×5 mesh (interpolated from a coarser one) with that cutoff at 450 eV and a search for lower electronic and magnetic states, and are extrapolated from a smearing of 0.1 eV to none. PBEsol, RPBE and optB86b-vdW gave single points on the coarse mesh, with spin only where r²SCAN has moments and with those structures stretched to each one's own lattice, and take r²SCAN's correction for the mesh.", "search": "The potential found 22 forms and tried 121 paths between them. r²SCAN then made 20 relaxations, screened the saddles that could matter by single points, and made 16 climbing-image elastic bands, from bent starts. No saddle's vibrations were calculated. The search allows one vacancy, within 5.2 Å of the guest, and at most one host atom on a wrong site, so it leaves out clusters of vacancies. This is diffusion through the perfect lattice, while in a real film grain boundaries are often much faster.", "definitions": "The migration barrier is the highest saddle of the lowest path found on which the guest can travel without end, over the defect's lowest form. The pair has to travel as a whole, so the vacancy must also get round the guest, or leave it and come back. A binding energy is positive where the two attract. The activation energies are the highest saddle over the lone guest on its site, with and without the cost of making the vacancy, and hold at low temperature while few guests are paired. But where a vacancy costs less than the binding energy, most guests on these sites are paired in equilibrium, so the one with equilibrium vacancies counts from the pair, and equals the migration barrier. Clusters aren't allowed for. A guest that prefers another sort of site has to pay that difference too. A removed host atom goes to a reservoir at either of two limits. Each is where the host meets that pure element (face-centred cubic Rh; diamond-cubic Si) or, if that comes first, where the other element's vacancies cost nothing. Each method has its own limits, which are named as in r²SCAN. These are outer bounds, which ignore antisites, the host's other compounds and any that the guest would form. A relaxation volume is by how much the defect would swell the crystal at a fixed shape (which the bulk modulus also assumes), and directions are on the conventional cell's three axes.", "known_errors": "Against measurements, the main method's activation energies with equilibrium vacancies, taken at a pure element's chemical potential or midway between the two and not at these records' narrower limits, were 51% off on average (2.25 eV, and at worst 101% too high, for Mo in MoSi₂) for 10 cases in TiC, ZrC, NbC, NiAl, MoSi₂, TiSi₂, CoSi₂ and TiN, and 9 were too high. That misses our mark for the values. The other functionals erred alike. The cell's size and the search's limits explain a part. The rest, which wasn't tested, is probably that real samples are off stoichiometry, and diffuse by clusters of defects or along boundaries. So diffusion in a real film may be many decades faster. The barrier wasn't checked apart from the other terms. In tests, a final mesh 1.6 times as dense moved 9 barriers by 0.01 eV on average (0.4% of their size, and 0.03 eV at most), and 21 vacancies' formation energies by 0.03 eV on average (1.4% of their size, and 0.13 eV at most). Cells of twice the size moved 14 barriers by 0.09 eV on average (3.0% of their size, and 0.39 eV at most), and 12 vacancies' formation energies by 0.07 eV on average (2.3% of their size, and 0.29 eV at most). VASP in our DFT code's place moved 7 barriers by 0.01 eV on average (0.3% of their size, and 0.02 eV at most), and 4 vacancies' formation energies by 0.01 eV on average (0.3% of their size, and 0.02 eV at most). The search can miss a lower path or form. Of 53 routes that a test searched again, twice as hard and with other potentials, 4 ended with a saddle or a resting form over 0.1 eV lower, and 2 with one that much higher, by up to 23% of the barrier. Binding energies are less sure in proportion. The denser mesh moved 7 of them by 0.03 eV on average (9% of their size, and 0.06 eV at most), and the larger cells moved 10 by 0.04 eV (10%, and 0.14 eV at most).", "doubts": ["Some of these results are doubtful; see the notes after them."], "host": {"name": "RhSi", "structure": "MnP type", "space_group": "Pnma (62)", "r²SCAN lattice constants, Å": [5.545, 3.092, 6.376], "r²SCAN bulk modulus, GPa": 218, "supercell": "96 sites, at least 11.26 Å from their images", "formation energy, eV per atom": {"r²SCAN": -0.85, "PBEsol": -0.88, "RPBE": -0.79, "optB86b-vdW": -0.78}, "r²SCAN mean Bader charges, e": {"Rh": -0.81, "Si": 0.81}, "r²SCAN chemical potentials, in eV from the pure elements'": {"Rh-rich": {"Rh": 0.0, "Si": -1.69}, "Si-rich": {"Rh": -1.69, "Si": 0.0}}}, "values": {"migration barrier, eV": {"r²SCAN": 3.12, "PBEsol": 3.06, "RPBE": 2.8, "optB86b-vdW": 2.96}, "vacancy's formation energy, eV": {"against pure Rh": {"r²SCAN": 2.96, "PBEsol": 2.87, "RPBE": 2.72, "optB86b-vdW": 2.73}, "Rh-rich": {"r²SCAN": 2.96, "PBEsol": 2.87, "RPBE": 2.72, "optB86b-vdW": 2.73}, "Si-rich": {"r²SCAN": 1.27, "PBEsol": 1.1, "RPBE": 1.14, "optB86b-vdW": 1.16}}, "activation energy with equilibrium vacancies, eV": {"Rh-rich": {"r²SCAN": 5.6, "PBEsol": 5.5, "RPBE": 5.09, "optB86b-vdW": 5.25}, "Si-rich": {"r²SCAN": 3.91, "PBEsol": 3.73, "RPBE": 3.51, "optB86b-vdW": 3.68}}, "binding energy of the lowest pair, eV": {"r²SCAN": 0.48, "PBEsol": 0.43, "RPBE": 0.43, "optB86b-vdW": 0.44}, "activation energy at a fixed concentration of vacancies, eV": {"r²SCAN": 2.64, "PBEsol": 2.63, "RPBE": 2.37, "optB86b-vdW": 2.52}, "r²SCAN binding energy of a pair 4.48 Å apart, partly with the quicker settings, eV": 0.17, "the path's highest hop that moves the guest": {"in which": "the guest moves 2.97 Å", "its top over the lowest pair, eV": {"r²SCAN": 1.69, "PBEsol": 1.6, "RPBE": 1.5, "optB86b-vdW": 1.63}}, "directions": "That barrier is for travel along [0 1 0] or any equivalent. A vacancy that goes further than 5.2 Å from the guest wasn't tried, and might open more directions at that barrier.", "migration barrier within the (0 0 1) plane or any equivalent (an upper bound), eV": {"r²SCAN": 3.19, "PBEsol": 3.07, "RPBE": 2.81, "optB86b-vdW": 2.96}, "migration barrier in all three dimensions (an upper bound), eV": {"r²SCAN": 3.46, "PBEsol": 3.64, "RPBE": 3.23, "optB86b-vdW": 3.49}, "agreement": "r²SCAN, PBEsol, RPBE and optB86b-vdW put the migration barrier from 2.80 to 3.12 eV, a spread of 10% of r²SCAN's value."}, "rates": {"about": "Each is log₁₀ of a rate in s⁻¹, as ν exp(−E/kT) with that functional's energy. ν is 4.1 THz, the frequency in a sine-shaped well of the limiting hop's r²SCAN height, length and mass. That leaves out the entropy and the number of equivalent hops, which can add two or more decades, and an error of 0.1 eV is 0.75 decades at 400 °C.", "one pair's passages over the highest saddle": {"100 °C": {"r²SCAN": -29.5, "PBEsol": -28.7, "RPBE": -25.2, "optB86b-vdW": -27.4}, "400 °C": {"r²SCAN": -10.8, "PBEsol": -10.3, "RPBE": -8.3, "optB86b-vdW": -9.5}, "800 °C": {"r²SCAN": -2.0, "PBEsol": -1.7, "RPBE": -0.5, "optB86b-vdW": -1.3}}}, "the lowest form, in r²SCAN": {"form": "The guest is on a site of Rh, 0.1 Å from its centre. Empty site: Rh (4.2 Å from the guest).", "guest's nearest atoms' distances, Å": {"Si": [2.6, 2.61, 2.64, 2.64, 2.67, 2.73], "Rh": [2.75, 2.84, 2.86, 2.87, 3.05, 3.07]}, "guest's Bader charge, e": 1.56, "guest's Bader volume, Å³": 9.5, "guest's moment, μB": 0.0, "relaxation volume, Å³": 3.9, "atoms around the guest (x y z from it, Å)": "Si -1.09 1.52 1.79; Si -1.96 -0.01 -1.72; Si 1.84 -1.68 -0.88; Si 1.84 1.68 -0.88; Si -1.15 -1.67 1.75; Si 0.95 0.14 2.55; Rh 2.67 0.01 0.66; Rh -2.75 -0.02 0.70; Rh -0.05 1.50 -2.43; Rh -0.05 -1.50 -2.44; Rh -0.01 3.05 0.15; Rh -0.02 -3.06 0.12"}, "the highest saddle, in r²SCAN": {"on a hop in which": "an atom of Rh moves 2.77 Å", "that atom's nearest atoms' distances, Å": {"Si": [2.26, 2.33, 2.34, 2.7, 2.86]}, "guest's nearest atoms' distances, Å": {"Si": [2.58, 2.61, 2.61, 2.65, 2.66, 2.77], "Rh": [2.75, 2.81, 2.83, 2.87, 2.95, 2.98]}, "guest's Bader charge, e": 1.54, "guest's Bader volume, Å³": 9.4, "guest's moment, μB": 0.0, "relaxation volume, Å³": 7.6, "atoms around the guest (x y z from it, Å)": "Si -1.06 -1.08 2.09; Si 1.86 1.62 -0.86; Si -2.00 -0.10 -1.67; Si -1.11 1.57 1.83; Si 1.80 -1.78 -0.82; Rh 2.66 -0.09 0.69; Si 1.04 -0.05 2.56; Rh -0.07 1.46 -2.39; Rh -0.09 -1.60 -2.34; Rh -2.79 -0.11 0.67; Rh -1.23 -2.64 0.46; Rh -0.02 2.97 0.18"}, "path": {"about": "Energies here are r²SCAN's with the quicker settings, over form A, which is the lowest with the final ones. These hops can be repeated without end, and each round advances the guest by 3.09 Å along [0 1 0] on average.", "forms": {"A": {"energy, eV": 0.0, "form": "The guest is on a site of Rh, 0.1 Å from its centre. Empty site: Rh (4.2 Å from the guest)."}, "B": {"energy, eV": 0.14, "form": "The guest is on a site of Rh, 0.24 Å from its centre. Empty site: Rh (4.1 Å from the guest)."}, "C": {"energy, eV": 0.67, "form": "The guest is on a site of Rh, 0.37 Å from its centre. Empty site: Rh (2.5 Å from the guest)."}, "D": {"energy, eV": 0.37, "form": "The guest is on a site of Rh, 0.32 Å from its centre. Empty site: Rh (2.7 Å from the guest)."}, "E": {"energy, eV": 0.4, "form": "The guest is on a site of Rh, 0.21 Å from its centre. Empty site: Rh (4.2 Å from the guest)."}, "F": {"energy, eV": 0.89, "form": "The guest is on a site of Rh, 0.16 Å from its centre. Empty site: Rh (3.0 Å from the guest)."}}, "hops": [{"from": "B", "to": "C", "in which": "an atom of Rh moves 3.14 Å", "top, eV": 2.85}, {"from": "C", "to": "D", "in which": "the guest moves 2.35 Å", "top, eV": 1.02}, {"from": "D", "to": "E", "in which": "an atom of Rh moves 3.0 Å", "top, eV": 2.96}, {"from": "E", "to": "F", "in which": "an atom of Rh moves 2.77 Å", "top, eV": 3.09}, {"from": "F", "to": "F", "in which": "the guest moves 2.97 Å", "top, eV": 1.64}, {"from": "F", "to": "E", "in which": "an atom of Rh moves 2.77 Å", "top, eV": 3.09}, {"from": "E", "to": "D", "in which": "an atom of Rh moves 3.0 Å", "top, eV": 2.96}, {"from": "D", "to": "C", "in which": "the guest moves 2.35 Å", "top, eV": 1.02}, {"from": "C", "to": "B", "in which": "an atom of Rh moves 3.14 Å", "top, eV": 2.85}]}, "notes_on_the_results": {"doubts": ["A host atom's hop limits the path, and atoms can take wrong sites well under its top. Cycles with two host atoms on wrong sites weren't tried, so the barrier is an upper bound."]}, "run_times": ["r²SCAN relaxation of the perfect supercell, in our DFT code (96 atoms): 36 s on 16 vCPUs (AMD EPYC).", "r²SCAN single points at the full cutoff, on the fine mesh with a search for lower electronic states, and on the coarse mesh, in our DFT code, 12 runs (95 to 96 atoms): 26 to 65 s each on one H100.", "single points in PBEsol, RPBE, optB86b-vdW, in our DFT code, 4 runs (95 to 96 atoms): 8 to 36 s each on one H100.", "relaxations of a reference crystal or molecule in each functional, in our DFT code, 8 runs (1 to 8 atoms): 6 to 69 s each on 8 vCPUs (AMD EPYC).", "a search for forms and paths with the learned potential PET-OMat-S 1.0, which only proposes structures (95 atoms): 1,009 s on 8 vCPUs (AMD EPYC).", "a stretch of the search for the lowest path, which is many r²SCAN relaxations and elastic bands, in our DFT code (95 atoms): 360 s on one H100.", "a search for single sites' forms with the learned potential PET-OMat-S 1.0, which only proposes structures, 2 runs (95 to 96 atoms): 45 to 259 s each on 4 vCPUs (AMD EPYC).", "r²SCAN relaxations of one site, in our DFT code, 2 runs (95 to 96 atoms): 48 to 76 s each on 8 vCPUs (AMD EPYC, AMD EPYC 9755)."]}